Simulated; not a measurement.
{"formula": "Sn2Se3S", "space_group": "Pmn2_1", "property": "band gap", "method": {"name": "HSE06, without phonons or spin–orbit coupling, but for the values that name the coupling", "program": "dft", "known_error": "In our tests on 150 semiconductors to which it gave 1 to 4 eV, HSE06 missed the measured gap by 0.3 eV on average, and was up to about 1 eV too narrow in ionic ones."}, "notes": ["HSE06's band edges were sought on its k-mesh, at points where the ground state's bands lie at or near their edges, and where its own levels pointed to a narrower gap. So a place that symmetry doesn't fix is usually taken from those bands, and is only rough.", "The change that spin–orbit coupling makes to the gap is from HSE06 made self-consistent with it.", "Coordinates of k are in the reciprocal axes of the conventional cell."], "structure": {"cell": {"a": 3.785, "b": 6.55, "c": 12.393}, "sites": [["Sn", "2a", 0, 0.0819, 0], ["Sn", "2a", 0, 0.4143, 0.4991], ["Se", "2a", 0, 0.0816, 0.3717], ["Se", "2a", 0, 0.4158, 0.8719], ["Se", "2a", 0, 0.7491, 0.6283], ["S", "2a", 0, 0.7506, 0.1151]], "relaxed_in": "r²SCAN+rVV10", "starting_structure": "a calculated one from the Open Quantum Materials Database"}, "values": {"band_gap_eV": 1.24, "gap_type": "indirect", "valence_top_at": "near k = (0, 0.33, 0)", "conduction_bottom_at": "zone-boundary point k = (0.5, 0.5, 0)", "least_direct_gap_eV": 1.33, "least_direct_gap_at": "Γ", "band_gap_with_spin_orbit_eV": 1.2, "least_direct_gap_with_spin_orbit_eV": 1.24}, "ground_state": {"method": "r²SCAN+rVV10", "program": "dft", "energy_above_hull_meV_per_atom": 7, "band_gap_eV": 0.86, "band_gap_with_spin_orbit_eV": 0.81, "magnetic_order": "none"}, "run_times": {"this_property": ["HSE06 single point with band energies, 2 runs (12 atoms): 18 s (18 k-points, bands at 1 k-point) and 43 s (48 k-points, bands at 2 k-points) on 16 vCPUs (AMD EPYC).", "HSE06+SOC single point with band energies (12 atoms, 18 k-points, bands at 1 k-point): 65 s on 32 vCPUs (AMD EPYC).", "Together these used 51 vCPU-minutes."]}}